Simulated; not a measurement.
{"formula": "Hg3SnH4", "space_group": "P-1", "property": "Mössbauer parameters", "of": {"nucleus": "119Sn"}, "method": {"name": "r²SCAN", "program": "dft", "known_error": "In our tests its isomer shifts missed 27 measured ones by 0.12 mm/s on average, and its splittings were typically a quarter off, and too large for tin(II)."}, "notes": ["The parameters are for atoms at rest. Velocities are for the γ ray of 23.87 keV. The splitting has the sign of eQVzz, for the excited level's tabulated quadrupole moment Q of −132 mb (Stone, IAEA, INDC(NDS)-0833, 2021).", "The isomer shift is against CaSnO₃ or SnO₂, from the density at the nucleus by a straight line that is fitted to the measured shifts of 27 sites. How well it ranks similar crystals hasn't been tested.", "Spin–orbit coupling is left out, which can move the gradients at and beside Hg and Sn. In our tests it moved some heavy elements' by next to nothing, and Bi's in Bi₂Se₃ by over half."], "values": {"sites": {"Sn": {"isomer_shift_mm_per_s": 2.83, "quadrupole_splitting_mm_per_s": -0.67, "Vzz_1e21_V_per_m2": 7.82, "asymmetry": 0.42, "Vzz_axis": "at 74° to its shortest bond (to Hg)"}}}, "structure": {"cell": {"a": 3.124, "b": 5.672, "c": 8.876, "alpha": 100.9, "beta": 96.14, "gamma": 89.91}, "sites": [["Hg", "1a", 0, 0, 0], ["Hg", "2i", 0.4408, 0.499, 0.6629], ["Sn", "1e", 0.5, 0.5, 0], ["H", "2i", 0.1176, 0.954, 0.329], ["H", "2i", 0.1593, 0.0609, 0.393]], "relaxed_in": "r²SCAN", "starting_structure": "a calculated one from the Alexandria database"}, "ground_state": {"method": "r²SCAN", "program": "dft", "energy_above_hull_meV_per_atom": 102, "magnetic_order": "none"}, "notes_on_the_results": {"notes": ["By Löwdin's projections, Sn's valence shell holds 1.80 s and 2.94 p electrons, of which the p orbital along the axis of Vzz holds 1.01 electrons, and the two across it 0.97 each on average. These counts move charge from anions to cations, so they compare only between sites with like neighbours, and to about 0.03 electron. In our tests an imbalance of under 0.2 electron followed the gradient poorly. In a few test crystals an s electron was worth about +3.6 mm/s of shift, and a p electron −0.4."]}, "run_times": {"this_property": ["r²SCAN single point with electric field gradients, 2 runs (8 atoms): 27 s (1,200 k-points) and 4.3 min (2,688 k-points) on 16 vCPUs (Intel Xeon).", "r²SCAN single point (8 atoms, 630 k-points): 22 s on 16 vCPUs (Intel Xeon).", "Together these used 82 vCPU-minutes."]}}